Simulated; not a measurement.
{"formula": "SrCa2WO6", "space_group": "R-3", "property": "electric field gradients and quadrupole couplings", "method": {"name": "r²SCAN", "program": "dft", "known_error": "In our tests on 74 crystals, 83 quadrupole couplings of various elements lay typically 10% from the measured ones, and within 25% four times in five, though small ones can be far off."}, "notes": ["The gradients are for atoms at rest. Vzz is the tensor's principal value of largest size. A coupling is the size of eQVzz/h, for the isotope's tabulated quadrupole moment Q (Stone, IAEA, INDC(NDS)-0833, 2021).", "Spin–orbit coupling is left out, which can move the gradients at and beside W. In our tests it moved some heavy elements' by next to nothing, and Bi's in Bi₂Se₃ by over half.", "We haven't compared a gradient at W with measurement, so the known error doesn't cover it.", "The remaining notes are on the crystal's structure and ground state.", "In a wide-gap oxide of Ti, V, Nb, Ta, Mo or W, the gap in r²SCAN is typically 0 to 15% below the measured edge of absorption, by our tests."], "structure": {"cell": {"a": 5.913, "c": 14.068}, "sites": [["Sr", "3a", 0, 0, 0], ["Ca", "6c", 0, 0, 0.2789], ["W", "3b", 0, 0, 0.5], ["O", "18f", 0.0137, 0.2691, 0.5814]], "relaxed_in": "r²SCAN", "starting_structure": "a calculated one from the Alexandria database"}, "values": {"sites": {"Sr": {"Vzz_1e21_V_per_m2": 6.87, "asymmetry": 0.0, "isotope": "87Sr", "quadrupole_coupling_size_MHz": 50.7, "highest_NQR_line_MHz": 8.45}, "Ca": {"Vzz_1e21_V_per_m2": 3.61, "asymmetry": 0.0, "isotope": "43Ca", "quadrupole_coupling_size_MHz": 3.56, "highest_NQR_line_MHz": 0.762}, "W": {"Vzz_1e21_V_per_m2": -7.37, "asymmetry": 0.0}, "O": {"Vzz_1e21_V_per_m2": -1.27, "asymmetry": 0.46, "Vzz_axis": "at 85° to its shortest bond (to W)", "isotope": "17O", "quadrupole_coupling_size_MHz": 0.789, "highest_NQR_line_MHz": 0.228}}}, "ground_state": {"method": "r²SCAN", "program": "dft", "energy_above_hull_meV_per_atom": 98, "magnetic_order": "none"}, "notes_on_the_results": {"notes": ["By Löwdin's projections, O's p orbital along the axis of Vzz holds 1.68 electrons, and the two across it 1.65 each on average. These counts move charge from anions to cations, so they compare only between sites with like neighbours, and to about 0.03 electron. In our tests an imbalance of under 0.2 electron followed the gradient poorly."]}, "run_times": {"this_property": ["r²SCAN single point with electric field gradients (10 atoms, 7×7×7 k-mesh): 12 s on 4 vCPUs (Intel Xeon).", "r²SCAN single point (10 atoms, 7×7×7 k-mesh): 18 s on 4 vCPUs (Intel Xeon).", "Together these used 2.0 vCPU-minutes."]}}